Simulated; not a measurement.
{"formula": "RbTmSnI6", "space_group": "P312", "property": "effective masses", "method": {"name": "r²SCAN+rVV10 without spin–orbit coupling or phonons, as the bare bands' conductivity masses, averaged over each edge's carriers at 300 K", "program": "Our DFT code and BoltzTraP2 26.3.1"}, "notes": ["A carrier's mass is the harmonic mean over directions.", "The distance to the next band is the least at one k-point, among the states within 0.1 eV of the edge.", "Spin–orbit coupling on its heavy atoms can change the masses markedly.", "Real 4f levels, which are left out, can lie within the gap, and then take the place of a band edge.", "Coordinates of k are in the reciprocal axes of the conventional cell.", "The remaining notes are on the crystal's structure and ground state.", "Tm is calculated as trivalent, with its 4f electrons held in the core, so their moment and levels are left out. Its PAW file is pslibrary's, regenerated with an added f projector that was set by agreement with VASP.", "Tm's empty 4f level may really lie below the conduction band, and narrow the gap.", "The gap in r²SCAN+rVV10 is usually too narrow, unless a real 4f level lies inside it.", "With spin–orbit coupling a gap in r²SCAN+rVV10 is usually too narrow, so it needn't be nearer the real one than the gap without.", "The ground state's values with spin–orbit coupling are our DFT code's without it, plus the changes that VASP finds in r²SCAN, since our DFT code can't add it with our PAW files that hold 4f electrons in the core."], "caution": "Some of these results are doubtful; see the notes after them.", "structure": {"cell": {"a": 7.964, "c": 7.529}, "sites": [["Rb", "1a", 0, 0, 0], ["Tm", "1d", "1/3", "2/3", 0.5], ["Sn", "1f", "2/3", "1/3", 0.5], ["I", "6l", 0.0165, 0.3797, 0.266]], "relaxed_in": "r²SCAN+rVV10", "starting_structure": "a calculated one from the Alexandria database"}, "values": {"electron_mass_mₑ": 1.9, "electron_masses_by_direction_mₑ": {"in the ab plane": 1.7, "along c": 2.6}, "electron_density_of_states_mass_mₑ": 2.6, "effective_density_of_conduction_states_at_300_K_per_cm3": 1.1e+20, "conduction_bottom_at": "near k = (0.67, −0.33, 0.27)", "distance_to_the_next_conduction_band_eV": 0.16, "hole_mass_mₑ": 4.6, "hole_masses_by_direction_mₑ": {"in the ab plane": 5.0, "along c": 3.8}, "hole_density_of_states_mass_mₑ": 5.7, "effective_density_of_valence_states_at_300_K_per_cm3": 3.4e+20, "valence_top_at": "near k = (0.67, −0.33, 0.27)", "distance_to_the_next_valence_band_eV": 0.65}, "ground_state": {"method": "r²SCAN+rVV10", "program": "our DFT code", "energy_above_hull_meV_per_atom": 34, "magnetic_order_without_4f_moments": "none"}, "notes_on_the_results": {"notes": ["The remaining notes are on the crystal's structure and ground state.", "The ground state's band edges weren't searched for again with spin–orbit coupling, so its gap with that may be too wide."], "on_the_method": {"known_error": "We have no test on bands as narrow as its holes', whose masses depend strongly on the functional, and whose real carriers often hop as small polarons."}}, "run_times": {"this_property": ["Our DFT code, r²SCAN+rVV10 single point with band energies, 2 runs (9 atoms, 3×3×3 k-mesh): 19 s (bands at 1 k-point) and 35 s (bands at 24 k-points) on 4 vCPUs (Intel Xeon).", "Our DFT code, r²SCAN+rVV10 single point with band energies, 4 runs (9 atoms, 3×3×3 k-mesh): from 27 s (bands at 211 k-points) to 90 s (bands at 320 k-points) on 16 vCPUs (Intel Xeon), summing to 4.2 min.", "BoltzTraP2, band interpolation and Boltzmann transport (9 atoms, 5 bands, 348 irreducible k-points): 3 s on 4 vCPUs (AMD EPYC).", "Together these used 71 vCPU-minutes."]}}